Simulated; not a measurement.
{"formula": "YBiO4", "space_group": "P2/c", "property": "point defect", "of": {"defect": "N on O's site", "site": ["O", "4g", 0.2529, 0.4508, 0.9779]}, "method": {"name": "HSE06 supercell at one k-point, with the atoms held where r²SCAN left them after a search in PBEsol, and corrected for its size", "program": "VASP 6.6.1, with our DFT code for the band gap and the permittivities, and pydefect 0.10.1 for the correction"}, "notes": ["The remaining notes are on the crystal's structure and ground state.", "The gap in r²SCAN is typically 20 to 30% too narrow, by our tests."], "caution": "Some of these results are doubtful; see the notes after them.", "values": {"host_band_gap_eV": 2.16, "stable_charges": [3, 2, 1, 0, -1], "further_charges_may_be_stable": true, "transition_levels": [{"charges": "+3/+2", "above_valence_band_eV": 1.35, "below_conduction_band_eV": 0.81}, {"charges": "+2/+1", "above_valence_band_eV": 1.36, "below_conduction_band_eV": 0.8}, {"charges": "+1/0", "above_valence_band_eV": 1.86, "below_conduction_band_eV": 0.3}, {"charges": "0/-1", "above_valence_band_eV": 2.01, "below_conduction_band_eV": 0.15}]}, "structure": {"cell": {"a": 5.251, "b": 5.509, "c": 5.469, "beta": 94.39}, "sites": [["Y", "2e", 0, 0.2341, 0.25], ["Bi", "2f", 0.5, 0.7147, 0.25], ["O", "4g", 0.2442, 0.0593, 0.5709], ["O", "4g", 0.2529, 0.4508, 0.9779]], "relaxed_in": "r²SCAN", "starting_structure": "a calculated one, made by putting other elements into a structure from the Materials Project or the Crystallography Open Database and relaxing it with the learned potential PET-OMat"}, "ground_state": {"method": "r²SCAN", "program": "our DFT code", "energy_above_hull_meV_per_atom": 0, "magnetic_order": "none"}, "notes_on_the_results": {"notes": ["Charges from +3 to −1 were calculated, in a supercell of 72 atoms whose images lie 9.6 Å apart. There, at one mean-value k-point, away from Γ, VASP relaxed 20 defect structures with PBEsol, and then, with r²SCAN, the best at each charge that the defect held. A relaxation stops, often at its first step in the second functional, once it is predicted to gain under 4 meV more in the first or 8 meV in the second, and that gain is counted. One that runs out of steps may have up to 50 meV left. The size correction (after Kumagai and Oba) uses a static permittivity of 18 to 32 by axis. Of two sites it is on the one that is lowest at a charge of −1, by 0.32 eV in PBEsol. Its other charges were started only there, and on another site its levels may differ.", "VASP then ran HSE06 on six of the defect's structures and on the perfect cell, with the atoms held. Those are the states that were stable in r²SCAN or might become so, and the hybrid hasn't tested any other charge. The valence-band top is the perfect cell's highest level, moved by r²SCAN's step from its k-point to the true top, and the gap of 2.2 eV is HSE06's by our DFT code. These values leave out spin–orbit coupling, which widens the ground state's gap by 0.03 eV.", "As the Fermi level rises through the gap, the defect's charge goes from +3 to +2, then +1, then 0, then −1. (+3/+2) lies 1.35 eV above the valence-band top and 0.81 eV below the conduction-band bottom. (+2/+1) lies 1.36 eV above the valence-band top and 0.80 eV below the conduction-band bottom. (+1/0) lies 1.86 eV above the valence-band top and 0.30 eV below the conduction-band bottom. (0/−1) lies 2.01 eV above the valence-band top and 0.15 eV below the conduction-band bottom.", "Counting from the valence-band top, the study from r²SCAN's energies, in the same gap, has (+3/+2) at 1.47 eV; (+2/+1) at 1.48 eV; (+1/−1) at 1.95 eV.", "At a charge of −1, it has 2 O at 1.30 to 1.33 Å, where O had 2 Bi at 2.08 to 2.39 Å and 2 Y at 2.39 to 2.47 Å (of which 2 Y are now 2.77 to 3.39 Å away and 2 Bi are now 2.33 to 4.24 Å away), and lies 1.7 Å off the site, and one O atom has moved 0.7 Å off its site. At a charge of 0, with one unpaired electron and 54% of the atoms' spin on one N, it has 2 O at 1.33 to 1.36 Å and 1 Y at 2.53 Å, where O had 2 Bi at 2.08 to 2.39 Å and 2 Y at 2.39 to 2.47 Å (of which 1 Y is now 3.35 Å away and 2 Bi are now 2.42 to 4.12 Å away), and lies 1.6 Å off the site, and one O atom has moved 0.8 Å off its site. At a charge of +1, it has 2 O at 1.30 to 1.33 Å, where O had 2 Bi at 2.08 to 2.39 Å and 2 Y at 2.39 to 2.47 Å (of which 2 Y are now 2.69 to 3.47 Å away and 2 Bi are now 2.32 to 4.21 Å away), and lies 1.7 Å off the site, and one O atom has moved 0.8 Å off its site. At a charge of +2, with one unpaired electron and 58% of the atoms' spin on three O and one Bi, it has 2 O at 1.30 to 1.34 Å, where O had 2 Bi at 2.08 to 2.39 Å and 2 Y at 2.39 to 2.47 Å (of which 2 Y are now 2.68 to 3.51 Å away and 2 Bi are now 2.31 to 4.20 Å away), and lies 1.7 Å off the site, and one O atom has moved 0.7 Å off its site. At a charge of +3, it has 2 O at 1.30 to 1.35 Å, where O had 2 Bi at 2.08 to 2.39 Å and 2 Y at 2.39 to 2.47 Å (of which 2 Y are now 2.67 to 3.58 Å away and 2 Bi are now 2.28 to 4.17 Å away), and lies 1.7 Å off the site, and one O atom has moved 0.8 Å off its site.", "At a charge of −1, HSE06 leaves a force of 1.7 eV/Å, net of any in the perfect cell, on an atom, so that state might gain up to some tenths of an eV by relaxing.", "No charge more positive than +3 was calculated, though it may reach one, so a level may be missing. Only the nearest neighbours are listed, so longer bonds may be left out.", "The charges +2 and 0 are stable by 0.07 eV at most, which is within this method's error, so they may not all be stable."], "on_the_method": {"known_error": "Only two deep acceptors' levels were checked, which were 0.06 and 0.13 eV deeper than measured."}}, "run_times": {"this_property": ["Our DFT code, r²SCAN single point (12 atoms, 60 k-points): 5 s on 4 vCPUs (Intel Xeon 6975P-C).", "Our DFT code, HSE06 single point with band energies (12 atoms, 90 k-points, bands at 1 k-point): 70 s on 16 vCPUs (AMD EPYC).", "Our DFT code, r²SCAN single point with band energies (12 atoms, 126 k-points, bands at 4 k-points): 10 s on 4 vCPUs (AMD EPYC).", "Our DFT code, r²SCAN DFPT Γ-point phonons, permittivity and Born charges with their ground state (12 atoms, 150 k-points, further k-points of its own for the field's response): 2.1 min on 16 vCPUs (AMD EPYC).", "pydefect, finite-size charge corrections, 31 runs: 2 to 4 s each on 4 vCPUs, summing to 91 s.", "Its runs, timed or not, include those on the perfect crystal, and the semilocal search for the defect's structures."]}}